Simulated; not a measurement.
{"formula": "In3PTe3", "space_group": "Pmn2_1", "property": "refractive index and optical absorption", "method": {"name": "r²SCAN+rVV10 by independent particles, moved to HSE06's gap, without excitons, local fields, phonons or spin–orbit coupling", "program": "dft", "known_error": "In our tests on 54 crystals with direct gaps over 1.2 eV, it missed the refractive index measured below the gap by 3% on average, while Abbe numbers were about a quarter too high, and absorption near the edge was often only half the measured."}, "notes": ["The remaining notes are on the crystal's structure and ground state.", "The ground state's two gaps alone don't show whether spin–orbit coupling has inverted the bands."], "caution": "Some of these results are doubtful; see the notes after them.", "values": {"refractive_index_at_long_wavelengths": 3.09, "electronic_permittivity": 9.56, "refractive_index_at_589_nm": 3.65, "refractive_index_at_589_nm_by_polarisation": {"along a": 3.52, "along b": 3.58, "along c": 3.85}, "birefringence_at_long_wavelengths": 0.078, "birefringence_at_589_nm": 0.331, "abbe_number": null, "onset_of_direct_absorption_at_1_per_μm_eV": 1.35, "onset_above_band_gap_eV": 0.77, "onset_of_direct_absorption_at_10_per_μm_eV": 2.14, "direct_absorption_at_589_nm_per_μm": 9.2, "efficiency_of_an_ideal_solar_cell_0.5_μm_thick_by_direct_absorption_percent": 12.9}, "structure": {"cell": {"a": 4.305, "b": 17.345, "c": 6.123}, "sites": [["In", "2a", 0, 0.0549, 0], ["In", "2a", 0, 0.57, 0.0327], ["In", "2a", 0, 0.8169, 0.0387], ["P", "2a", 0, 0.9414, 0.2652], ["Te", "2a", 0, 0.1941, 0.2392], ["Te", "2a", 0, 0.4234, 0.2325], ["Te", "2a", 0, 0.6925, 0.3129]], "relaxed_in": "r²SCAN+rVV10", "starting_structure": "a calculated one, made by putting other elements into a structure from the Materials Project or the Crystallography Open Database and relaxing it with the learned potential PET-OMat"}, "ground_state": {"method": "r²SCAN+rVV10", "program": "dft", "energy_above_hull_meV_per_atom": 16, "magnetic_order": "none"}, "notes_on_the_results": {"notes": ["Every transition is moved up by 0.34 eV, which makes the least direct gap 0.58 eV, as in HSE06. That is also its band gap.", "The transition across r²SCAN+rVV10's least direct gap, at Γ, is weak: its Kane energy 2|p|²/m is 0.84 eV, as a mean over polarisations (2.5 along a, 0.00 along b and 0.00 along c). That is summed over the 2 transitions within about 0.03 eV of the lowest. The first transition at that point whose mean Kane energy is 1 eV or more lies 0.89 eV higher.", "Direct absorption that is under 1 per μm, but can still matter in a thick piece, begins at the least direct gap of 0.58 eV.", "Some polarisation reaches 1 per μm at 0.62 eV, and at 1.52 eV all of them do, a spread of 0.90 eV. By axis, it is first reached at 0.62 eV along a, 1.52 eV along b and 1.33 eV along c. In between, the strongest absorption falls back to 0.75 per μm, at 1.19 eV.", "Up to 8 eV, the mean ε₂, smoothed, has peaks of 0.50 at 0.8 eV and 14 at 4.5 eV.", "Light of 589 nm lies above the direct gap, so the index there is the real part of a complex one, which we haven't tested and which can change fast with the wavelength. The mean index rises by 0.2054 from 656 to 486 nm, for an Abbe number of 12.9, which doesn't count, since the crystal absorbs at or near those wavelengths.", "Sunlight (AM1.5G) offers 63.5 mA/cm² above the band gap of 0.58 eV, of which a film 500 nm thick on a mirror, with no reflection at its front, absorbs 46.4. With only the radiative loss of a perfect absorber with that gap, a film's efficiency would be 12.9%. That is as uncertain as the absorption near the edge.", "The shift exceeds the gap that it corrects, so the strength of the absorption near the edge is uncertain. If p, d or f levels of Te form a band edge, spin–orbit coupling mixes them, which can brighten a weak or forbidden transition, though not one that parity forbids, and can shrink the spread between polarisations.", "Spin–orbit coupling, which is left out, narrows the least direct gap by 0.06 eV, and may move the onsets by as much.", "The onsets share the error of HSE06's gap. In our tests on 27 semiconductors to which it gave under 1 eV, HSE06 missed the measured gap by 0.2 eV on average.", "The remaining notes are on the crystal's structure and ground state.", "In r²SCAN+rVV10, a gap as narrow as this crystal's is often half the real one, or less."]}, "run_times": {"this_property": ["HSE06 single point with band energies, 2 runs (14 atoms, 50 k-points): 63 s (bands at 6 k-points) and 71 s (bands at 5 k-points) on 32 vCPUs (AMD EPYC).", "r²SCAN+rVV10 single point with independent-particle optics, 2 runs (14 atoms, 70 k-points): 1.8 min (1 k-point for the optics, 19 empty bands) and 27 min (79 empty bands) on 4 vCPUs (AMD EPYC).", "Together these used 3.1 vCPU-hours."]}}